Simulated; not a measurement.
{"formula": "LuC2", "space_group": "I4/mmm", "property": "relaxed structure and ground state", "method": {"name": "PBEsol", "program": "VASP 6.6.1", "in_general": "The crystal is relaxed with density functional theory in VASP, a plane-wave PAW code, using PBEsol, a GGA functional, with spin. DFT starts from a learned potential's guess (PET-MAD or PET-OMat) where that lies near the starting structure, and from the starting structure too where the guess goes far. A few collinear magnetic orders are tried wherever a moment survives, and the relaxation keeps the starting symmetry unless such an order lowers it. All this is at 0 K, for perfectly ordered crystals, without zero-point energy, spin–orbit coupling, a Hubbard U or long-range dispersion forces. VASP gives the energies, forces and stresses, and our own optimiser moves the atoms and the cell, with the stress corrected for the finite cutoff."}, "structure": {"cell": {"a": 3.519, "c": 6.001}, "sites": [["Lu", "2a", 0, 0, 0], ["C", "4e", 0, 0, 0.3911]], "relaxed_in": "PBEsol", "starting_structure": "a calculated one from the Materials Project", "before_relaxation": {"space_group": "I4/mmm", "cell": {"a": 3.566, "c": 6.058}, "sites": [["Lu", "2a", 0, 0, 0], ["C", "4e", 0, 0, 0.3921]]}}, "values": {"volume_Å3_per_atom": 12.38, "density_g_per_cm3": 8.9, "formation_energy_eV_per_atom": -0.162, "band_gap_eV": 0.0, "magnetic_order": "none"}, "notes_on_the_results": {"notes": ["Relaxed LuC₂: space group I4/mmm, 3 atoms in the primitive cell, 12.38 Å³ per atom, 8.90 g/cm³", "Neighbours: Lu has 10 C (2 at 2.35 and 8 at 2.57 Å) and 4 Lu at 3.52 Å. C has 1 C at 1.31 Å and 5 Lu (1 at 2.35 and 4 at 2.57 Å).", "Formation energy: −0.162 eV per atom, from hcp Lu (space group P6_3/mmc) and graphite (space group P6_3/mmc).", "Magnetism: no moments. No lower state came from starting with parallel spins.", "Band gap (PBEsol): none, so it is a metal. The density of states at the Fermi level, averaged over about 0.1 eV, is 0.23 per eV per atom."]}, "run_times": {"this_calculation": ["VASP, PBEsol single point, 3 runs (3 atoms, light settings): from 9 s (600 k-points) to 14 s (600 k-points, spin-polarised) on 16 vCPUs, summing to 34 s.", "The learned potential PET-OMat, finite-difference Hessian to precondition DFT's relaxation, 2 runs (3 atoms): 12 to 13 s each on 4 vCPUs (AMD EPYC).", "VASP, PBEsol relaxation, 2 runs (3 atoms): 24 s (576 k-points, 4 steps) and 50 s (15×15×15 k-mesh, 3 steps) on 16 vCPUs (Intel Xeon).", "VASP, PBEsol single point with band energies (3 atoms, 1,152 k-points, bands at 307 k-points): 28 s on 16 vCPUs (AMD EPYC).", "Together these used 38 vCPU-minutes."]}}